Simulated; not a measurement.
{"series": "Reduction of M(III) with only water's ligands, at a net charge of 0, to M(II), with no proton", "what_changes": "the element M", "about": "These values are gathered from the members' own records, and the series may have further members that aren't given here. A pair of members is compared in the methods that have both. The methods disagree on it if two put it in opposite orders, each by more than any stated margin, and it's otherwise too close to tell if one is within that margin. Signs are counted likewise. A percentage is null where the mean size is within the margin. Agreement between methods doesn't show that they're right.", "quantities": [{"quantity": "standard potential against the hydrogen electrode, in V, with 12 outer waters", "methods_and_checks": ["Single points in def2-TZVPD and SMD water, with any CCSD(T) in a local approximation (DLPNO) and near its basis limit, on B3LYP-D4's structures and vibrations of the lowest forms that a learned potential proposed, at 25 °C. Any CCSD(T) has ωB97M-V's outer waters. All methods share their arrangements, which scatter by about 6 kJ/mol a solute, so small differences between members may be chance. Against 76 potentials that were measured, or follow from measured constants, ωB97M-V's values with 12 outer waters were 0.20 V off on average (34% of their mean size), with a mean error of +0.12. The other methods' average misses were: PBE0-D3(BJ) 0.19, r²SCAN-D4 0.31, CCSD(T) 0.08 (on 12). Between like-charged cases that differ only in the ion or the ligand, the 104 changes were off by 35% of their measured mean size, and 96% of the 83 of 0.2 V or more had the right sign. Within one oxidation state, the 46 changes were off by 14% of their measured mean size, and 100% of the 35 of 0.2 V or more had the right sign. The check of ωB97M-V, whose marks were 0.3 V, 50% and 85%, was passed."], "members": [{"member": "Mn", "note": "[Mn(OH)₃(H₂O)₃] + e⁻ ⇌ [Mn(OH)₃(H₂O)₂]⁻ + H₂O.", "ωB97M-V": 0.11, "PBE0-D3(BJ)": 0.21, "r²SCAN-D4": -0.35}, {"member": "Fe", "note": "[Fe(OH)₃(H₂O)₃] + e⁻ ⇌ [Fe(OH)₃(H₂O)]⁻ + 2 H₂O.", "ωB97M-V": -0.12, "PBE0-D3(BJ)": 0.02, "r²SCAN-D4": -0.62}, {"member": "Co", "note": "[Co(OH)₃(H₂O)₃] + e⁻ ⇌ [Co(OH)₃(H₂O)₂]⁻ + H₂O.", "ωB97M-V": 0.85, "PBE0-D3(BJ)": 1.2, "r²SCAN-D4": 0.29}, {"member": "Ni", "note": "[Ni(OH)₃(H₂O)₃] + e⁻ ⇌ [Ni(OH)₃(H₂O)₃]⁻.", "ωB97M-V": 1.47, "PBE0-D3(BJ)": 1.47, "r²SCAN-D4": 0.83}, {"member": "Cu", "note": "[Cu(OH)₃(H₂O)] + H₂O + e⁻ ⇌ [Cu(OH)₃(H₂O)₂]⁻.", "ωB97M-V": 1.8, "PBE0-D3(BJ)": 1.67, "r²SCAN-D4": 1.07}], "agreement": {"margin": 0.05, "all methods": {"on_each_member's_sign": {"agree": 3, "disagree": 1, "too_close_to_tell": 1}, "on_each_pair's_order": {"agree": 10, "disagree": 0}}, "PBE0-D3(BJ) against ωB97M-V": {"on_each_member's_sign": {"agree": 4, "disagree": 0, "too_close_to_tell": 1}, "on_each_pair's_order": {"agree": 10, "disagree": 0}, "mean_difference": 0.092, "mean_absolute_difference_as_percent_of_the_mean_size": 16.6, "mean_absolute_difference_in_changes_between_members_as_percent_of_their_mean_size": 21.2}, "r²SCAN-D4 against ωB97M-V": {"on_each_member's_sign": {"agree": 4, "disagree": 1}, "on_each_pair's_order": {"agree": 10, "disagree": 0}, "mean_difference": -0.578, "mean_absolute_difference_as_percent_of_the_mean_size": 66.4, "mean_absolute_difference_in_changes_between_members_as_percent_of_their_mean_size": 13.1}}}, {"quantity": "standard potential against the hydrogen electrode, in V, with no outer waters", "methods_and_checks": ["Single points in def2-TZVPD and SMD water, with any CCSD(T) in a local approximation (DLPNO) and near its basis limit, on B3LYP-D4's structures and vibrations of the lowest forms that a learned potential proposed, at 25 °C. Each species' form was chosen by ωB97M-V, allowing for outer waters, and so needn't be its lowest without them, or in another method. Against 76 potentials that were measured, or follow from measured constants, ωB97M-V's values with no outer waters were 0.47 V off on average (83% of their mean size), with a mean error of +0.43. The other methods' average misses were: PBE0-D3(BJ) 0.36, r²SCAN-D4 0.27, LC-ωPBE-D3(BJ) 0.44, CCSD(T) 0.29 (on 12). Between like-charged cases that differ only in the ion or the ligand, the 104 changes were off by 29% of their measured mean size, and 99% of the 83 of 0.2 V or more had the right sign. Within one oxidation state, the 46 changes were off by 18% of their measured mean size, and 100% of the 35 of 0.2 V or more had the right sign. The check of ωB97M-V, whose marks were 0.3 V, 50% and 85%, was missed."], "members": [{"member": "Mn", "note": "[Mn(OH)₃(H₂O)₃] + e⁻ ⇌ [Mn(OH)₃(H₂O)]⁻ + 2 H₂O.", "ωB97M-V": 0.02, "PBE0-D3(BJ)": -0.18, "r²SCAN-D4": -0.74, "LC-ωPBE-D3(BJ)": -0.08}, {"member": "Fe", "note": "[Fe(OH)₃(H₂O)₃] + e⁻ ⇌ [Fe(OH)₃(H₂O)]⁻ + 2 H₂O.", "ωB97M-V": 0.04, "PBE0-D3(BJ)": -0.21, "r²SCAN-D4": -0.76, "LC-ωPBE-D3(BJ)": 0.11}, {"member": "Co", "note": "[Co(OH)₃(H₂O)₃] + e⁻ ⇌ [Co(OH)₃(H₂O)]⁻ + 2 H₂O.", "ωB97M-V": 1.07, "PBE0-D3(BJ)": 1.16, "r²SCAN-D4": 0.24, "LC-ωPBE-D3(BJ)": 1.06}, {"member": "Ni", "note": "[Ni(OH)₃(H₂O)₃] + e⁻ ⇌ [Ni(OH)₃(H₂O)₃]⁻.", "ωB97M-V": 0.93, "PBE0-D3(BJ)": 0.72, "r²SCAN-D4": 0.14, "LC-ωPBE-D3(BJ)": 0.69}, {"member": "Cu", "note": "[Cu(OH)₃(H₂O)] + e⁻ ⇌ [Cu(OH)₃(H₂O)]⁻.", "ωB97M-V": 1.53, "PBE0-D3(BJ)": 1.2, "r²SCAN-D4": 0.63, "LC-ωPBE-D3(BJ)": 1.3}], "agreement": {"margin": 0.05, "all methods": {"on_each_member's_sign": {"agree": 3, "disagree": 1, "too_close_to_tell": 1}, "on_each_pair's_order": {"agree": 8, "disagree": 0, "too_close_to_tell": 2}}, "PBE0-D3(BJ) against ωB97M-V": {"on_each_member's_sign": {"agree": 3, "disagree": 0, "too_close_to_tell": 2}, "on_each_pair's_order": {"agree": 8, "disagree": 0, "too_close_to_tell": 2}, "mean_difference": -0.18, "mean_absolute_difference_as_percent_of_the_mean_size": 30.1, "mean_absolute_difference_in_changes_between_members_as_percent_of_their_mean_size": 22.0}, "r²SCAN-D4 against ωB97M-V": {"on_each_member's_sign": {"agree": 3, "disagree": 0, "too_close_to_tell": 2}, "on_each_pair's_order": {"agree": 9, "disagree": 0, "too_close_to_tell": 1}, "mean_difference": -0.816, "mean_absolute_difference_as_percent_of_the_mean_size": 113.6, "mean_absolute_difference_in_changes_between_members_as_percent_of_their_mean_size": 7.9}, "LC-ωPBE-D3(BJ) against ωB97M-V": {"on_each_member's_sign": {"agree": 3, "disagree": 0, "too_close_to_tell": 2}, "on_each_pair's_order": {"agree": 9, "disagree": 0, "too_close_to_tell": 1}, "mean_difference": -0.102, "mean_absolute_difference_as_percent_of_the_mean_size": 18.1, "mean_absolute_difference_in_changes_between_members_as_percent_of_their_mean_size": 20.7}}}]}